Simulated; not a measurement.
{"formula": "ZnBe2Se3", "space_group": "Cc", "property": "vacancy", "of": {"defect": "Zn vacancy", "charge": 0}, "method": {"name": "r²SCAN supercell, relaxed in a fixed cell", "program": "dft", "known_error": "In 25 pure metals the vacancy's energy was 0.3 eV from the measured one on average and up to 1.1 eV off, and five vacancies other than O's in compounds with a gap were 0.2 to 1.1 eV too low; no alloy or metallic compound was checked, and of magnetic compounds only two oxides, whose O vacancies were 0.3 and 0.9 eV too high."}, "notes": ["It is in a supercell of 60 atoms that repeats every 10.6 Å.", "In the compound the chemical potential of Zn is at most its element's, and wherever it is lower, the vacancy costs less by as much.", "Only the neutral defect was calculated, though in a crystal with a gap a charged one may cost less.", "The remaining notes are on the crystal's structure and ground state.", "The gap in r²SCAN is typically 20 to 30% too narrow, by our tests."], "caution": "Some of these results are doubtful; see the notes after them.", "values": {"formation_energy_with_its_atom_put_in_its_element_eV": 3.8, "the_same_with_no_atom_moved_eV": 3.9, "element_as": "hcp Zn (space group P6_3/mmc)", "change_of_net_moment_muB": null}, "structure": {"cell": {"a": 6.517, "b": 11.322, "c": 6.505, "beta": 109.1}, "sites": [["Zn", "4a", 0, 0.0863, 0], ["Be", "4a", -0.0002, 0.4167, 0.0014], ["Be", "4a", 0.002, 0.2543, 0.502], ["Se", "4a", 0.1047, 0.4183, 0.3682], ["Se", "4a", 0.1349, 0.2621, 0.8701], ["Se", "4a", 0.1394, 0.0951, 0.3934]], "relaxed_in": "r²SCAN", "starting_structure": "a calculated one from the Alexandria database"}, "ground_state": {"method": "r²SCAN", "program": "dft", "energy_above_hull_meV_per_atom": 14, "magnetic_order": "none"}, "notes_on_the_results": {"notes": ["Relaxing moves the nearest atoms: 4 Se by 0.01 to 0.14 Å inwards.", "It has a moment of 1.79 μB. This cell's electrons don't divide between the spins in whole numbers, as a lone defect's would, so its moment is unsure. The crystal's gap in r²SCAN is 3.12 eV, and the vacancy leaves 2.0 empty states about 0.1 eV above the valence band.", "A learned potential (PET-OMat) gave DFT its first guess, and found no other low minimum by pushing the atoms around this vacancy. Four further starting structures for DFT had a new bond between two of the vacancy's anions. Those gave no clearly lower form. Also relaxed: the same site from a starting structure with bonded anions, 0.27 eV higher (its largest move is Se's 0.89 Å and its shortest new contact is Se–Se at 2.48 Å); the same site from a starting structure with bonded anions, 0.42 eV higher (its largest move is Se's 1.00 Å and its shortest new contact is Se–Se at 2.50 Å); the same site from a starting structure with bonded anions, 0.55 eV higher (its largest move is Se's 0.83 Å and its shortest new contact is Se–Se at 2.46 Å); the same site from a starting structure with bonded anions, 0.58 eV higher. A hybrid might put the form with bonded anions lowest, since a functional without exact exchange favours holes that are spread out. HSE with 34.5% exact exchange and spin–orbit coupling puts the Te–Te pair of CdTe's Cd vacancy 0.52 eV under the tetrahedral form (Kavanagh et al., arXiv:2103.00984)."]}, "run_times": {"this_property": ["The learned potential PET-OMat, relaxations of a supercell with a vacancy (59 atoms, 1 defect position): 26 s on 16 vCPUs (Intel Xeon).", "r²SCAN relaxation in a fixed cell, 7 runs (6 k-points): from 24 s (59 atoms, 4 steps) to 55 s (59 atoms, 9 steps) on 16 vCPUs, summing to 4.2 min.", "r²SCAN single point, 14 runs (59 atoms, spin-polarised): from 20 s (6 k-points) to 2.2 min (18 k-points) on 16 vCPUs, summing to 10 min.", "r²SCAN single point, 2 runs (12 atoms): 8 s (30 k-points) and 16 s (90 k-points) on 4 vCPUs (Intel Xeon).", "Together these used 3.9 vCPU-hours.", "Its runs, timed or not, include those on the perfect crystal, but not any shared ones behind its element's energy."]}}